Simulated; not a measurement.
{"formula": "HfPtAl", "space_group": "P-62m", "property": "relaxed structure and formation energy", "method": {"name": "r²SCAN", "program": "dft", "known_error": "On alloys and other crystals with few anions or none in our tests, it missed measured formation enthalpies by 0.05 eV per atom and volumes by 1.5% on average. Its competing phases and elements may have used one too. Put on one zero, their energies agreed within 0.13 meV per atom in nine of ten, but about one magnetic run in fifty ended in another state."}, "notes": ["DFT took every step of the relaxation. No distortion of lower symmetry was looked for, except any that an order of spins or orbitals brings, so the crystal may be unstable against one.", "The values with spin–orbit coupling rest on a further run, with no atom moved. All the others leave it out.", "The hull is built from a list of measured and predicted phases of these elements, in the same method. Most of those were relaxed by a learned potential and then loosely by DFT, which in a few left the potential's cell as it was.", "In our tests the cohesive energies of 22 transition metals missed by 0.4 eV per atom on average, and a compound carries its elements' errors in proportion.", "The states at the Fermi level are averaged over about 0.1 eV.", "A label such as Pt1 counts that element's sites, in the structure's order.", "The formation energy is relative to hcp Hf, fcc Pt and fcc Al."], "caution": "Some of these results are doubtful; see the notes after them.", "structure": {"cell": {"a": 6.726, "c": 3.996}, "sites": [["Hf", "3f", 0.416, 0, 0], ["Pt", "1a", 0, 0, 0], ["Pt", "2d", "1/3", "2/3", 0.5], ["Al", "3g", 0.7523, 0, 0.5]], "relaxed_in": "r²SCAN", "before_relaxation": {"source": "a calculated one from the Materials Project", "space_group": "P-62m", "cell": {"a": 6.738, "c": 3.964}, "sites": [["Hf", "3f", 0.4164, 0, 0], ["Pt", "1a", 0, 0, 0], ["Pt", "2d", "1/3", "2/3", 0.5], ["Al", "3g", 0.7518, 0, 0.5]]}}, "values": {"formation_energy_eV_per_atom": -1.11, "energy_above_hull_meV_per_atom": 9, "cohesive_energy_eV_per_atom": 6.32, "band_gap_eV": 0.0, "states_at_fermi_level_per_eV_per_atom": 0.65, "unenhanced_sommerfeld_coefficient_mJ_per_K2_per_mol_of_atoms": 1.54, "density_g_per_cm3": 12.75, "volume_Å3_per_atom": 17.39, "magnetic_order": "none", "formation_energy_with_spin_orbit_eV_per_atom": -1.118, "band_gap_with_spin_orbit_eV": 0.0, "states_at_fermi_level_with_spin_orbit_per_eV_per_atom": 0.61, "dimensions_of_bonding": 3, "is_polar": false, "nearest_neighbours_Å": {"Pt–Al": 2.58, "Hf–Pt": 2.8}, "neighbours": {"Hf": "5 Pt (1 at 2.80 and 4 at 2.84 Å), 6 Al (2 at 3.02 and 4 at 3.15 Å) and 4 Hf at 3.50 Å", "Pt1": "6 Al at 2.60 Å and 3 Hf at 2.80 Å", "Pt2": "3 Al at 2.58 Å and 6 Hf at 2.84 Å", "Al": "4 Pt (2 at 2.58 and 2 at 2.60 Å), 2 Al at 2.89 Å and 6 Hf (2 at 3.02 and 4 at 3.15 Å)"}, "shortest_distances_of_other_pairs_Å": {"Pt–Pt": 3.88}, "lowest_mixture_of_other_formulas": [{"formula": "Hf6Pt7Al16", "space_group": "Fm-3m", "share_of_atoms": 0.509, "formation_energy_eV_per_atom": -0.948, "structure_is_from": "the Materials Project"}, {"formula": "HfPt", "space_group": "Cmcm", "share_of_atoms": 0.386, "formation_energy_eV_per_atom": -1.221, "structure_is_from": "the Materials Project"}, {"formula": "Hf2PtAl3", "space_group": "Ama2", "share_of_atoms": 0.105, "formation_energy_eV_per_atom": -0.831, "structure_is_from": "our own calculations"}], "energy_above_that_mixture_meV_per_atom": -69}, "notes_on_the_results": {"notes": ["Started from a learned potential's guess instead, DFT relaxes the crystal into another form, which isn't clearly lower.", "The crystal lies 9 meV per atom above another structure of this formula, one from the Materials Project in space group P-62c. That structure has a formation energy of −1.118 eV per atom and 17.4 Å³ per atom, and is listed with 18 atoms in its primitive cell. On its own mesh of k-points, that structure's gap is zero in r²SCAN. The Materials Project or the COD lists a sample in that space group.", "No lower state came from starting with parallel or opposed spins."]}, "run_times": {"relaxation_and_ground_state": ["r²SCAN single point, 17 runs: from 6 s (9 atoms, 250 k-points, light settings) to 2.2 min (18 atoms, 180 k-points, spin-polarised, light settings) on 4 vCPUs, summing to 10 min.", "r²SCAN single point (9 atoms, 250 k-points, spin-polarised, light settings): 3 s on one H100 GPU.", "r²SCAN single point (9 atoms, 243 k-points, spin-polarised, light settings): 12 s on 16 vCPUs (Intel Xeon).", "r²SCAN relaxation, 2 runs (9 atoms, 5 steps): 14 s (270 k-points) and 17 s (112 k-points) on 4 vCPUs.", "r²SCAN relaxation (9 atoms, 324 k-points, 5 steps): 4 s on one H100 GPU.", "r²SCAN single point with band energies (9 atoms, 360 k-points, bands at 144 k-points): 35 s on 4 vCPUs (Intel Xeon 6975P-C).", "r²SCAN single point with density of states (9 atoms, 200 k-points, 1,600-point k-mesh for the density of states): 16 s on 4 vCPUs (Intel Xeon 6975P-C).", "r²SCAN+SOC single point with density of states (9 atoms, 200 k-points, 1,600-point k-mesh for the density of states): 2.7 min on 4 vCPUs (Intel Xeon Platinum 8488C).", "Together these used 60 vCPU-minutes and 6 s of an H100."]}}